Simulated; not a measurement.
{"formula": "AgSb", "space_group": "C2/m", "property": "relaxed structure and formation energy", "method": {"name": "r²SCAN", "program": "dft", "known_error": "On compounds other than oxides and halides in our tests, it missed measured formation enthalpies by 0.06 eV per atom and volumes by 1.6% on average. Its competing phases and elements may have used any of our builds. Put on one zero, their energies agreed within 0.13 meV per atom in nine of ten, but about one magnetic run in fifty ended in another state."}, "notes": ["A learned potential took the relaxation's first steps, and DFT finished it. No distortion of lower symmetry was looked for, except any that an order of spins or orbitals brings, so the crystal may be unstable against one.", "The values with spin–orbit coupling rest on a further run, with no atom moved. All the others leave it out.", "The hull is built from a list of measured and predicted phases of these elements, in the same method. Most of those were relaxed by a learned potential and then loosely by DFT, which in a few left the potential's cell as it was.", "In our tests the cohesive energies of 22 transition metals missed by 0.4 eV per atom on average, and a compound carries its elements' errors in proportion.", "The states at the Fermi level are averaged over about 0.1 eV.", "The formation energy is relative to fcc Ag and rhombohedral Sb.", "Our list of phases has no other structure of this formula, so none was compared."], "values": {"formation_energy_eV_per_atom": 0.111, "energy_above_hull_meV_per_atom": 111, "cohesive_energy_eV_per_atom": 2.6, "band_gap_eV": 0.0, "states_at_fermi_level_per_eV_per_atom": 0.28, "unenhanced_sommerfeld_coefficient_mJ_per_K2_per_mol_of_atoms": 0.66, "density_g_per_cm3": 7.83, "volume_Å3_per_atom": 24.36, "magnetic_order": "none", "formation_energy_with_spin_orbit_eV_per_atom": 0.114, "band_gap_with_spin_orbit_eV": 0.0, "states_at_fermi_level_with_spin_orbit_per_eV_per_atom": 0.28, "dimensions_of_bonding": 3, "is_polar": false, "nearest_neighbours_Å": {"Sb–Sb": 2.91, "Ag–Sb": 2.92}, "neighbours": {"Ag": "5 Sb (4 at 2.92 and 1 at 3.11 Å) and 4 Ag (2 at 2.97 and 2 at 3.27 Å)", "Sb": "3 Sb (1 at 2.91 and 2 at 3.27 Å) and 5 Ag (4 at 2.92 and 1 at 3.11 Å)"}, "lowest_mixture_of_other_formulas": [{"formula": "Ag", "share_of_atoms": 0.5}, {"formula": "Sb", "share_of_atoms": 0.5}], "energy_above_that_mixture_meV_per_atom": 111}, "structure": {"cell": {"a": 13.173, "b": 3.266, "c": 4.656, "beta": 103.4}, "sites": [["Ag", "4i", 0.1638, 0, 0.0642], ["Sb", "4i", 0.3874, 0, 0.4696]], "relaxed_in": "r²SCAN", "before_relaxation": {"source": "a calculated one from the Alexandria database", "space_group": "C2/m", "cell": {"a": 13.24, "b": 3.293, "c": 4.692, "beta": 103.7}, "sites": [["Ag", "4i", 0.1629, 0, 0.0652], ["Sb", "4i", 0.3861, 0, 0.4689]]}}, "notes_on_the_results": {"notes": ["No lower state came from starting with parallel spins."]}, "run_times": {"relaxation_and_ground_state": ["The learned potential PET-MAD, first guess at the structure, which DFT may not use (4 atoms): 9 s on 4 vCPUs (AMD EPYC).", "r²SCAN single point, 4 runs (4 atoms): from 7 s (360 k-points, light settings) to 14 s (360 k-points, spin-polarised, light settings) on 4 vCPUs (Intel Xeon), summing to 41 s.", "r²SCAN relaxation, 2 runs (4 atoms, 7 steps): 9 s (405 k-points) and 14 s (2,304 k-points) on 16 vCPUs.", "r²SCAN single point with band energies (4 atoms, 540 k-points, bands at 577 k-points): 4 s on 16 vCPUs (AMD EPYC).", "r²SCAN single point with density of states (4 atoms, 1,568 k-points): 6 s on 16 vCPUs (AMD EPYC).", "r²SCAN+SOC single point with density of states (4 atoms, 1,568 k-points): 48 s on 16 vCPUs (Intel Xeon).", "Together these used 25 vCPU-minutes."]}}